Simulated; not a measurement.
{"formula": "BaP2", "space_group": "P2_1/c", "property": "Seebeck coefficient against doping and temperature", "of": {"carriers": "holes"}, "method": {"name": "Boltzmann equation at a constant relaxation time, on HSE06's bands with spin–orbit coupling, as our own script fitted them to its levels and r²SCAN's", "program": "The DFT code and BoltzTraP2 26.3.1", "known_error": "In our tests on 16 doped crystals with gaps under 1 eV in r²SCAN, it missed 66 measured coefficients by 20 μV/K in the median, and nine in ten by under 70. Our checks add no k-points between the lines that a note describes, so a value can occasionally be off by several times what they show, above all where many bands cross near an edge, as in a supercell."}, "notes": ["Each mass is that of one parabolic band with as many holes and the same conductivity or Seebeck coefficient. Those are of the holes alone, and count the undoped crystal's own among them.", "The values without an axis are for grains of all orientations side by side. In so low a symmetry the axes are the conductivity's principal ones, which are found anew at each doping and temperature.", "While one sign of carrier conducts, the coefficient depends on how the relaxation time changes with energy, and not on its length. The second set of values has scattering in proportion to the density of states, which in doped crystals missed measurements by more, nearly always falling short, and sometimes had the wrong sign.", "Doping only moves the Fermi level in the static crystal's bands, which is crude at 10²¹ per cm³. Phonon drag and polarons are left out, and whether the crystal can be so doped or so heated isn't calculated."], "caution": "Some of these results are doubtful; see the notes after them.", "values": {"net_doping_per_cm3": [1e+18, 1e+19, 1e+20, 1e+21], "seebeck_coefficient_microvolt_per_K": {"300 K": [568, 374, 203, 79], "600 K": [696, 498, 305, 136], "900 K": [696, 553, 357, 171]}, "seebeck_coefficient_with_scattering_by_density_of_states_microvolt_per_K": {"300 K": [445, 253, 100, 43], "600 K": [589, 392, 208, 88], "900 K": [343, 469, 281, 125]}, "seebeck_coefficient_by_axis_microvolt_per_K": {"best conducting": {"300 K": [566, 374, 215, 84], "600 K": [710, 512, 318, 143], "900 K": [707, 564, 368, 179]}, "second": {"300 K": [580, 382, 192, 81], "600 K": [683, 486, 294, 133], "900 K": [697, 544, 349, 165]}, "third": {"300 K": [560, 366, 196, 70], "600 K": [684, 486, 294, 127], "900 K": [674, 543, 347, 163]}}, "conductivity_over_relaxation_time_1e18_per_ohm_m_s": {"300 K": [0.027, 0.27, 2.5, 20], "600 K": [0.022, 0.22, 2.1, 18], "900 K": [0.02, 0.19, 1.9, 17]}, "conductivity_over_relaxation_time_by_axis_1e18_per_ohm_m_s": {"best conducting": {"300 K": [0.033, 0.33, 3.1, 28], "600 K": [0.029, 0.29, 2.9, 27], "900 K": [0.028, 0.27, 2.7, 25]}, "second": {"300 K": [0.024, 0.24, 2.3, 15], "600 K": [0.019, 0.18, 1.8, 15], "900 K": [0.016, 0.15, 1.5, 13]}, "third": {"300 K": [0.024, 0.23, 2.1, 15], "600 K": [0.018, 0.17, 1.7, 14], "900 K": [0.015, 0.15, 1.4, 13]}}, "undoped_seebeck_coefficient_microvolt_per_K": {"600 K": -388, "900 K": -273}, "undoped_seebeck_coefficient_with_scattering_by_density_of_states_microvolt_per_K": {"600 K": -894, "900 K": -616}, "undoped_seebeck_coefficient_by_axis_microvolt_per_K": {"best conducting": {"600 K": -469, "900 K": -290}, "second": {"600 K": -446, "900 K": -344}, "third": {"600 K": -131, "900 K": -139}}, "undoped_conductivity_over_relaxation_time_1e18_per_ohm_m_s": {"600 K": 0.00011, "900 K": 0.0078}, "undoped_conductivity_over_relaxation_time_by_axis_1e18_per_ohm_m_s": {"best conducting": {"600 K": 0.00016, "900 K": 0.011}, "second": {"600 K": 9.4e-05, "900 K": 0.0069}, "third": {"600 K": 7e-05, "900 K": 0.0051}}, "undoped_carriers_of_each_sign_per_cm3": {"600 K": 1400000000000000.0, "900 K": 1.2e+17}, "fermi_level_below_the_valence_band_top_eV": {"300 K": [-0.09, -0.03, 0.04, 0.16], "600 K": [-0.27, -0.15, -0.02, 0.14], "900 K": [-0.47, -0.29, -0.11, 0.11]}, "conductivity_mass_in_electron_masses": {"300 K": [1.0, 1.1, 1.1, 1.4], "600 K": [1.3, 1.3, 1.3, 1.5], "900 K": [1.5, 1.5, 1.5, 1.6]}, "seebeck_mass_in_electron_masses": {"300 K": [1.8, 1.8, 2.1, 2.8], "600 K": [2.4, 2.4, 2.5, 2.7], "900 K": [2.5, 2.5, 2.5, 2.5]}, "highest_power_factor_over_relaxation_time_1e10_W_per_m_K2_s": {"300 K": 13, "600 K": 34, "900 K": 50}, "doping_at_that_power_factor_per_cm3": {"300 K": 5e+20, "600 K": 9e+20, "900 K": 1e+21}, "seebeck_coefficient_at_that_power_factor_microvolt_per_K": {"300 K": 113, "600 K": 146, "900 K": 171}, "gap_of_these_bands_eV": 1.12}, "structure": {"cell": {"a": 6.372, "b": 12.17, "c": 7.711, "beta": 126.73}, "sites": [["Ba", "2a", 0, 0, 0], ["Ba", "4e", 0.2731, 0.1611, 0.6666], ["P", "4e", 0.1764, 0.7054, 0.3473], ["P", "4e", 0.32, 0.6263, 0.9686], ["P", "4e", 0.4319, 0.6075, 0.3045]], "relaxed_in": "r²SCAN+rVV10", "starting_structure": "a calculated one from the Materials Project"}, "ground_state": {"method": "r²SCAN+rVV10", "program": "dft", "energy_above_hull_meV_per_atom": 0, "magnetic_order": "none"}, "notes_on_the_results": {"notes": ["The bands are r²SCAN's, corrected by a fit to HSE06's own levels at 37 k-points. Near the edges the fit misses a point that is left out of it by about 6 meV, on average.", "The bands have a gap of 1.12 eV, against a gap of 0.75 eV in r²SCAN with spin–orbit coupling.", "The sums count the calculated bands' states within 1.2 eV of the band edges, with BoltzTraP2's limit on the Fermi function's argument (fd._FD_XMAX) set to 60. For the second set, our script finds the mean squared velocity at each energy in bins of 0.005 meV, on up to eight randomly shifted k-meshes.", "BoltzTraP2 interpolated the bands from 918 k-points that symmetry leaves distinct, and misses further points near the edges by about 1 meV. The crystal's lattice planes lie up to 12.2 Å apart, so each k-point near a band edge was put on a line of 16 across the zone, at right angles to those planes. As a check, the sums were repeated with lines of half as many, and with a Fourier series that is smoother from one line to the next, each time with other random shifts. That changes the given tables of Seebeck coefficients and conductivities by 2% or less, with a coefficient's size taken as at least 86 μV/K and at most 500.", "The undoped crystal's own electrons and holes change the coefficient by 10 μV/K or more up to 10¹⁸ per cm³ at 900 K, and the second set's often at heavier doping and lower temperature too. Those values hang on the gap, and on giving electrons and holes the same relaxation time.", "The undoped values hang on the gap, and the coefficient above all on the assumption that electrons and holes have the same relaxation time. At 600 K they hold only for a perfect crystal, since a real one's defects can outnumber so few carriers. At 300 K so few carriers cross the gap that they aren't given.", "The highest power factor is sought among the dopings of 10¹⁷ to 10²¹ per cm³ that give the coefficient the carriers' own sign, and leave the Fermi level within 0.5 eV of the gap. At 900 K it is still rising at one of those limits.", "The remaining notes are on the crystal's structure and ground state.", "At its size, the gap in r²SCAN+rVV10 is typically 20 to 40% too narrow, by our tests, and can be under half the real one."]}, "run_times": {"this_property": ["r²SCAN single point (18 atoms, 18 k-points): 11 s on 4 vCPUs (AMD EPYC).", "r²SCAN single point (18 atoms, 84 k-points): 12 s on 16 vCPUs (AMD EPYC).", "r²SCAN single point with band energies (18 atoms, 48 k-points, bands at 122 k-points): 20 s on 16 vCPUs (AMD EPYC).", "r²SCAN single point with band energies (18 atoms, 48 k-points, bands at 5 k-points): 21 s on 4 vCPUs (AMD EPYC).", "r²SCAN+SOC single point with band energies, 13 runs (18 atoms, 40 k-points): from 19 s (bands at 7 k-points) to 5.9 min (bands at 101 k-points) on 16 vCPUs, summing to 26 min.", "Gaussian-process model of a hybrid's correction to the bands, 3 runs: 1 s each on 4 vCPUs (AMD EPYC), summing to 3 s.", "HSE06+SOC single point with band energies, 2 runs (18 atoms, 12 k-points, light settings): 2.1 min (bands at 12 k-points) and 2.8 min (bands at 18 k-points) on 32 vCPUs (AMD EPYC).", "BoltzTraP2, band interpolation and Boltzmann transport, 3 runs (18 atoms, 12 bands): from 11 s (490 irreducible k-points) to 22 s (918 irreducible k-points) on 4 vCPUs (AMD EPYC), summing to 52 s.", "Together these used 9.7 vCPU-hours."]}}